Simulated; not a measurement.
{"material": "amorphous Ni₅₅Zr₃₂Nb₁₃", "family": "amorphous metals", "design": {"base": "Ni", "second": "Nb", "second_percent": 13, "third": "Zr", "third_percent": 32, "fourth": null, "fourth_percent": 0}, "nominal_atomic_percent": {"Nb": 13.0, "Ni": 55.0, "Zr": 32.0}, "method": "One cell of this glass, which learned potentials quenched from the melt and DFT then relaxed. One cell's values scatter about the glass's. So fast a quench leaves more disorder than a real glass has, and the composition may really crystallise or unmix. VASP then calculated the cells in r²SCAN at one k-point, without spin. A cell counts as relaxed if no force is over 0.15 eV/Å. For the moduli, our DFT code relaxed the atoms of this cell further, to a tolerance of 0.01 eV/Å, in r²SCAN at one k-point, at VASP's volume and with spin treated as in VASP. Atoms moved by up to 0.49 Å, so the moduli are of a slightly different structure from the other values'. Our DFT code then relaxed the atoms again under each of six strains, at ±1%. A cell gives no moduli if an atom then moves by over 0.15 Å. One k-point is coarse for a metal, so a finer mesh could move the moduli either way. The moduli are Voigt's averages, an upper bound. Neighbours are counted within the mean of their solid-angle shells, and their means are over the atoms. The mean bond length averages each kind of bond's median. The formation energy is from the elements' crystals and molecules, whose runs had their own cutoff and k-meshes, with no correction.", "check_against_measurements": {"summary": "Against measurements on amorphous metals, this method's mean error, and its root-mean-square error in a change, were: density 3% high and 9% (31 cases); Young's modulus 9% low and 17% (58 cases, and 2 with no value). Over amorphous materials of all sorts, they were 1% high and 2% for 50 bond lengths, and 1% high and 13% for 53 coordination numbers. No formation energy or thermal conductivity was compared. Magnetisations were compared almost only for alloys rich in Fe, Co and Ni. The spins start parallel, so a dilute alloy can keep a moment here and really be no ferromagnet, as Co₄₅Y₅₅ did, with 0.12 T. Moduli for which DFT relaxed the atoms under strain, as here, weren't compared with measurements. In those that were, a learned potential proposed how the atoms shift, which relaxes them less fully, and so gives stiffer values. So this record's method is probably further below measured moduli, on average, than that comparison shows.", "properties": {"density": {"bar": "missed, with an error in a change of 9%, against a bar of 5.5% and 80% for predicting no change", "least_change_taken_as_resolved": "10%"}, "Young's modulus": {"bar": "unchecked", "least_change_taken_as_resolved": "22%"}}}, "atoms_in_the_cell": {"Nb": 14, "Ni": 56, "Zr": 32}, "density_g_per_cm3": 8.043, "youngs_modulus_gpa": 84.768, "mean_coordination": 12.294, "mean_bond_length_angstrom": 2.788, "formation_energy_ev_per_atom": -0.259, "bulk_modulus_gpa": 158.844, "shear_modulus_gpa": 30.037, "failures": [], "structure_from_the_learned_potential": {"cubic_cell_side_angstrom": 11.612, "positions_angstrom": {"Nb": [[2.964, 9.215, 8.622], [9.501, 4.233, 1.986], [1.885, 5.263, 7.387], [11.044, 7.725, 3.377], [8.076, 6.84, 3.828], [0.144, 4.215, 9.332], [7.916, 3.956, 4.543], [10.229, 10.728, 6.749], [7.727, 5.933, 11.014], [2.176, 2.281, 7.667], [10.792, 1.51, 8.617], [8.506, 8.617, 10.854], [7.594, 2.384, 2.106], [10.637, 10.32, 9.912]], "Ni": [[6.172, 5.76, 5.144], [1.377, 7.069, 9.291], [3.858, 8.255, 2.104], [9.043, 6.784, 1.508], [0.879, 5.68, 11.332], [8.565, 11.132, 11.574], [1.951, 7.706, 6.859], [0.174, 0.959, 1.916], [5.618, 10.185, 7.778], [4.065, 9.53, 11.493], [5.634, 3.661, 3.349], [11.504, 5.569, 1.949], [10.804, 10.369, 0.961], [5.092, 1.617, 1.913], [6.475, 10.061, 0.056], [9.43, 0.517, 2.062], [1.618, 3.073, 5.403], [0.235, 8.957, 5.492], [0.432, 0.309, 11.235], [0.313, 9.078, 8.054], [7.427, 11.025, 6.288], [1.306, 9.481, 10.53], [8.058, 6.935, 8.628], [4.039, 2.061, 9.611], [3.655, 6.736, 8.553], [2.569, 0.656, 1.764], [1.102, 11.394, 8.791], [7.934, 1.939, 9.379], [5.402, 8.001, 4.298], [1.251, 1.161, 4.1], [10.214, 5.338, 4.196], [2.779, 10.977, 3.847], [4.564, 8.178, 6.815], [10.141, 4.893, 11.287], [8.397, 5.601, 6.369], [1.372, 2.114, 9.975], [3.501, 0.034, 7.987], [5.122, 11.039, 9.838], [7.089, 0.02, 2.019], [4.263, 3.913, 8.039], [6.751, 3.582, 6.792], [3.491, 1.25, 5.561], [2.43, 4.917, 1.53], [9.279, 8.96, 8.163], [1.685, 7.163, 2.202], [11.55, 1.295, 6.266], [6.109, 3.649, 9.647], [7.823, 3.535, 11.473], [3.733, 6.296, 5.759], [3.315, 2.515, 0.34], [7.142, 5.204, 2.082], [8.77, 11.445, 4.376], [6.9, 9.919, 4.091], [0.414, 3.497, 3.188], [5.205, 5.968, 10.383], [9.324, 9.066, 4.861]], "Zr": [[0.788, 3.133, 0.682], [5.959, 5.799, 7.769], [9.756, 1.779, 11.346], [7.855, 11.054, 8.941], [3.063, 2.732, 3.059], [5.789, 8.387, 9.629], [8.752, 4.208, 8.79], [4.833, 10.577, 2.266], [4.318, 3.763, 5.634], [1.717, 9.864, 1.52], [7.228, 8.371, 6.413], [6.195, 7.674, 1.226], [10.534, 7.08, 6.386], [8.584, 1.7, 6.672], [5.228, 4.182, 0.665], [10.5, 6.945, 9.36], [2.616, 8.396, 4.411], [5.598, 1.433, 7.716], [8.652, 9.543, 2.223], [4.746, 10.429, 5.549], [11.187, 7.827, 0.424], [1.359, 5.494, 4.402], [6.165, 1.225, 11.237], [11.246, 10.772, 3.722], [10.892, 3.922, 6.427], [1.687, 10.963, 6.282], [3.031, 7.279, 11.386], [2.953, 4.448, 10.116], [6.289, 1.198, 4.431], [4.328, 5.926, 3.159], [10.202, 2.033, 4.015], [2.913, 0.133, 10.789]]}}, "structure_relaxed_by_dft": {"cubic_cell_side_angstrom": 11.572, "positions_angstrom": {"Nb": [[2.888, 9.195, 8.621], [9.364, 4.306, 1.991], [1.756, 5.24, 7.462], [11.131, 7.828, 3.212], [8.184, 6.994, 3.853], [0.041, 4.071, 9.368], [8.027, 3.946, 4.57], [10.193, 10.607, 6.834], [7.667, 5.917, 11.075], [2.078, 2.22, 7.714], [10.526, 1.283, 8.683], [8.487, 8.464, 10.872], [7.655, 2.372, 2.154], [10.54, 10.092, 9.886]], "Ni": [[6.182, 5.669, 4.925], [1.321, 7.077, 9.313], [3.867, 8.225, 2.098], [9.064, 6.818, 1.558], [0.864, 5.556, 11.269], [8.725, 11.226, 11.361], [1.922, 7.707, 6.821], [0.488, 0.765, 1.91], [5.571, 10.213, 7.747], [4.068, 9.515, 11.485], [5.662, 3.655, 3.37], [11.405, 5.608, 1.947], [10.852, 10.158, 1.014], [5.156, 1.662, 1.912], [6.586, 10.039, 11.539], [9.587, 0.542, 1.95], [1.551, 3.102, 5.479], [0.233, 8.949, 5.403], [0.216, 0.23, 11.2], [0.252, 8.954, 8.048], [7.365, 10.995, 6.123], [1.31, 9.422, 10.579], [7.822, 6.867, 8.713], [3.99, 2.012, 9.576], [3.607, 6.682, 8.498], [2.869, 0.623, 1.746], [1.021, 11.314, 8.742], [8.036, 1.774, 9.513], [5.389, 7.977, 4.309], [1.279, 1.18, 4.222], [10.191, 5.405, 4.226], [2.841, 11.013, 3.827], [4.477, 8.225, 6.804], [10.062, 4.908, 11.272], [8.377, 5.692, 6.355], [1.132, 1.992, 9.981], [3.466, 0.017, 8.001], [5.053, 10.995, 9.829], [7.172, 0.053, 1.936], [4.308, 3.952, 8.092], [6.701, 3.566, 6.583], [3.507, 1.267, 5.624], [2.477, 4.883, 1.439], [9.244, 8.723, 8.194], [1.754, 7.054, 2.2], [11.416, 1.228, 6.314], [6.083, 3.523, 9.653], [7.788, 3.501, 11.426], [3.708, 6.321, 5.718], [3.362, 2.54, 0.341], [7.058, 5.329, 2.301], [8.592, 0.138, 4.171], [6.914, 9.868, 3.997], [0.554, 3.671, 3.199], [5.248, 5.888, 10.183], [9.265, 9.267, 4.805]], "Zr": [[0.83, 3.095, 0.773], [5.868, 5.865, 7.5], [9.837, 1.982, 11.401], [7.811, 10.899, 8.832], [3.08, 2.729, 3.057], [5.709, 8.349, 9.593], [8.474, 4.108, 8.726], [4.914, 10.532, 2.23], [4.125, 3.787, 5.681], [1.76, 9.785, 1.58], [7.223, 8.437, 6.413], [6.193, 7.683, 1.306], [10.526, 7.117, 6.257], [8.549, 1.624, 6.554], [5.251, 4.198, 0.652], [10.4, 6.63, 9.117], [2.647, 8.407, 4.392], [5.589, 1.459, 7.71], [8.687, 9.606, 2.139], [4.743, 10.414, 5.493], [11.22, 7.704, 0.26], [1.339, 5.582, 4.531], [6.16, 1.177, 11.192], [11.151, 10.834, 3.76], [10.8, 3.939, 6.489], [1.675, 10.905, 6.255], [3.104, 7.213, 11.321], [2.887, 4.38, 10.087], [6.097, 1.301, 4.387], [4.24, 5.867, 3.16], [10.357, 2.149, 3.902], [2.784, 0.144, 10.767]]}}, "run_times": ["tight r²SCAN relaxation in our DFT code, 6 runs (96 to 102 atoms): 32 to 66 s each on 16 vCPUs (AMD EPYC, Intel Xeon).", "r²SCAN relaxations in our DFT code at a strain of each sign, 32 runs (96 to 102 atoms): 63 to 297 s each on 16 vCPUs (AMD EPYC, Intel Xeon)."]}